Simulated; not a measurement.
{"film": "amorphous InGaZnO₄", "defect": "one H in an oxygen vacancy", "series": "Single H atoms in oxygen vacancies in amorphous InGaZnO₄, from site to site", "method": "Plane-wave PAW DFT in our DFT code, at the one k-point (¼, ¼, ¼) and at the film's own fixed lattice. r²SCAN found the structures, with the middle of a smooth cutoff at 330 eV in the searches and then at 540 eV. HSE06, DD-PBE0 and HISS are single points at those structures, at 510 eV. DD-PBE0 has 1/ε∞ = 0.276 of exact exchange, by the film's calculated ε∞, and HISS is a double range-separated hybrid. An even number of electrons was relaxed without spin, and then tested for a lower magnetic state in r²SCAN, but in the hybrids only at saddles with a narrow gap. \"HSE06, relaxed\" is no single point, but has each structure converged again in HSE06. At each charge DFT relaxed starting structures about the site, and for a full shell that stayed there a learned potential proposed more. The lowest form at the site was taken, which needn't be the lowest in the cell. Where hops were searched, it then settled, step by step, into any lower minimum that it reaches with its electrons kept, either over less than 0.2 eV or, if that minimum is no hop away, by a way no higher than its lowest hop. Values are for the settled form unless they say otherwise. Only forms with the H on metal were searched, and a hydroxyl beside trapped electrons may lie lower. Further electrons count as the defect's if a metal within 4.2 Å of the H has a good share of them, so their trap may be a new bond beside it. Some starts at −1 moved metals or an O by 1 to 3 Å to make room for one, and how fast such a form arises is unknown. The learned potential followed up only the first round of those starts, and only where that gave a new or lower form. A formation energy has the Fermi level at the conduction edge, counts O from ½O₂ and H from ½H₂ at rest, and has Kumagai and Oba's correction for a charge's images. A level (q/q′) is the Fermi level at which those charges tie. Levels are counted from the same method's conduction edge in the perfect cell, with its atoms at rest, so a negative one is in the gap and a positive one in the band. That edge is at Γ, from a 2×2×2 mesh. Electrons that spread over more than a quarter of the atoms are the band's, and give no value. Atoms' shares and charges, lengths and harmonic wavenumbers are r²SCAN's. A free energy adds the ideal gas and three modes for each atom that comes or goes, and no other change in the film's vibrations or edges. To see whether the glass itself had relaxed, each full shell's form was undone, with any missing O put back in the best of up to 25 holes. A form one hop away wasn't, and may include such a gain. It's the end of one of the lowest few hops, and others may end lower. In, Ga and Zn count as bonded to O within 2.65, 2.35 and 2.5 Å, and to H within 2.45, 2.2 and 2.25. A bond to O is broken or made if it passes that by 0.15 Å on both sides. Coordinates are in Å from the O, the vacant site, the H or the middle of two H.", "film's_making": "The film is modelled by 8 cubic, periodic and stoichiometric cells of 168 atoms, with no surface and no hydrogen of their own. A learned potential cooled each from a melt, at 10 K/ps from 1,900 to 700 K, at no pressure. r²SCAN relaxed the cells to zero pressure, though a cube keeps a shear stress of about 1 GPa, and aged them: it put a vacancy (neutral, and +2) or a proton at each O, or a hydride beside each metal atom, relaxed, undid that and relaxed again, and kept any form that was over 0.04 eV lower with no O–O or metal–metal bond. A wider search can still find lower ones. A sputtered or ALD film isn't made so, and its structure may differ.", "known_errors": "At 34 sites r²SCAN's search was repeated with twice the effort and another seed. Of their 60 forms, 49 kept their energy within 0.05 eV. Seven came out lower, by up to 0.4 eV (about 30% of r²SCAN's gap), and four higher, by up to 0.75. Forms in five compositions were relaxed again in cells eight times as large, in r²SCAN at the lower cutoff and with no new search. Some bare vacancies then gave their electrons to the band, and fell by 0.4 to 1.5 eV (30% of r²SCAN's gap or more), so the small cell can hold forms that a film wouldn't. They were all three neutral ones whose filled level lay within 0.3 eV of the conduction edge, three of 13 from there to 0.7, and seven of nine at +1 within 0.6, but none of 13 deeper forms. With electrons kept at the defect, 39 levels moved by 0.05 eV (root mean square; 4% of that gap), and 81 formation energies by 0.06, but 20 others, in which more than five atoms move over 0.5 Å, by 0.18 (15%). At the same structures, 16 r²SCAN levels differed in VASP by 0.04 eV, and 40 formation energies by 0.07 (root mean squares; 3 and 5% of the gap). From each method's conduction edge, 29 levels lay on average 0.57 eV higher in r²SCAN than in the RPA with G₀W₀'s edge, and 0.40 higher in HSE06 (19 and 14% of G₀W₀'s gap). DD-PBE0's and HISS's differed from the RPA's by 2 and 5% of it (root mean squares), though their gaps are 17% wider. Those tests were made before starts that rearrange the film were added at −1. With about twice the starts, that form's energy then stayed within 0.05 eV at 11 of 16 sites, fell at two, by up to 0.7 eV (about half of r²SCAN's gap), and rose at three, by up to 0.5. In cells eight times as large, 20 forms with two electrons trapped beside one H were relaxed again too. Five of the nine whose filled level lay over r²SCAN's conduction edge or within 0.3 eV of it gave them to the band, but none of 11 deeper ones. With their electrons kept, their levels moved by 0.05 eV (root mean square; 3% of r²SCAN's gap). ", "lab_check": "We found no measured thermodynamic level or formation energy of this defect in an amorphous film, so those and their trends with composition are unchecked. In crystalline ZnO, r²SCAN makes H on an O site a shallow donor, as is observed. Five of hydrogen's harmonic wavenumbers in crystalline ZnO and In₂O₃ were 5.3% from measured ones in r²SCAN (root mean square, with the stretches' anharmonicity taken out), which just misses our bar of 5%. This defect's two were 8% low and 5% high. HSE06's gap of amorphous InGaZnO₄ is 21% under measured ones, and DD-PBE0's and HISS's are 8 to 9% over.", "cell": {"atoms": "In24 Ga24 Zn24 O96", "side_Å": 12.96, "film's_density_g/cm³": 5.84}, "site": "cell 4, site 102 (Ga2Zn2), an O that was chosen at random, apart from its cell's others", "that_O_in_the_perfect_film": {"its_metals_(and_how_many_O_each_has)": "Ga at 1.88 Å (4 O), Zn at 1.94 Å (4 O), Zn at 2.07 Å (4 O), Ga at 2.08 Å (5 O)", "Bader_charge_e": -1.31, "electron's_potential_energy_over_the_mean_at_O_eV": -0.59, "atoms_within_3.5_Å_xyz": "O 0.00 0.00 0.00; Ga 0.85 -1.68 0.06; Zn 0.34 1.14 -1.54; Zn -1.81 0.62 0.79; Ga 0.94 0.48 1.79; O 2.11 -0.92 1.17; O -0.63 1.57 1.98; O -0.23 -2.76 1.08; O 0.53 -0.11 -3.17; O 1.74 -2.52 -1.30; O 1.67 2.56 -1.32; O -3.19 1.14 -0.33; O -1.06 2.11 -2.49; O -3.05 -0.86 1.38; Zn 0.39 -2.04 -2.77"}, "cell's_gap_eV": {"r²SCAN": 1.54, "HSE06": 2.65, "DD-PBE0": 3.6, "HISS": 3.55, "HSE06, relaxed": 2.73}, "calculated_static_permittivity_in_the_correction": 13.1, "charges": [{"charge": "+1", "starting_structures": "28", "hydrogen_is": "H on metal", "hydrogen": [{"nearest_O_Å": 2.613, "its_metals": "Ga at 1.61 Å (3 O), Zn at 1.83 Å (3 O)", "Bader_charge_e": -0.44}], "from_the_chosen_site_Å": 1.07, "film's_change": {"furthest_move": "O by 1.02 Å", "move_over_0.5_Å": "6 O, 2 Zn and 1 Ga", "bonds_broken": "1 In–O, 1 Ga–O and 2 Zn–O", "bonds_made": "2 Ga–O and 4 Zn–O"}, "atoms_within_3.5_Å_xyz": "H 0.00 0.00 0.00; Ga 0.63 -1.19 0.89; Zn -0.11 1.81 0.19; Zn 0.19 -1.82 -1.81; O 0.03 0.01 -2.61; O -0.53 1.59 2.06; O 1.58 -2.21 -0.33; O 1.91 -0.44 2.02; O -1.16 2.32 -1.34; O -0.46 -1.85 2.22; O -1.38 -2.46 -0.98; Ga 0.85 0.80 2.95; Ga -1.74 1.04 -2.50; O 1.48 2.89 -0.20; Zn -2.33 0.97 2.32", "H's_wavenumbers_cm⁻¹": [1742, 921, 572], "formation_energy_eV": {"r²SCAN": 3.22, "HSE06": 3.25, "DD-PBE0": 3.68, "HISS": 3.8, "HSE06, relaxed": 3.28}, "of_which_the_images'_correction_in_r²SCAN_eV": 0.05, "to_add_for_a_free_energy_eV": {"note": "Those two gases can't be in equilibrium together. In H₂, water sets a far lower potential for O, which wasn't calculated."}}, {"charge": "0", "starting_structures": "11, of which 7 gave electrons to the conduction band", "hydrogen_is": "H on metal", "hydrogen": [{"nearest_O_Å": 2.67, "its_metals": "Ga at 1.68 Å (3 O), Zn at 1.72 Å (3 O)", "Bader_charge_e": -0.46}], "trapped_electrons": {"of_the_highest_filled_level": "Ga with 3 O has 34% (and gains 0.60 e), Zn with 3 O has 8% (and gains 0.07 e)", "closest_of_those_metals": "Ga–Zn at 3.15 Å, against 2.93 in the perfect film"}, "from_the_chosen_site_Å": 0.72, "film's_change": {"furthest_move": "O by 1.54 Å", "move_over_0.5_Å": "6 O, 2 Zn, 1 Ga and 1 In", "bonds_broken": "1 In–O, 2 Ga–O and 2 Zn–O", "bonds_made": "1 In–O and 2 Zn–O"}, "trapped_electrons'_Kohn–Sham_level_eV": {"r²SCAN": -0.43, "HSE06": -1.04, "DD-PBE0": -1.92, "HISS": -1.68, "HSE06, relaxed": -0.98}, "formation_energy_eV": {"r²SCAN": 4.81, "HSE06": 4.71, "DD-PBE0": 4.73, "HISS": 4.92, "HSE06, relaxed": 4.7}}, {"charge": "−1", "starting_structures": "107, of which 37 gave electrons to the conduction band, 4 went to another place or bonding and 5 trapped their charge elsewhere in the film", "hydrogen_is": "H on metal", "hydrogen": [{"nearest_O_Å": 2.742, "its_metals": "Zn at 1.61 Å (3 O), Zn at 1.78 Å (3 O)", "Bader_charge_e": -0.44}], "trapped_electrons": {"of_the_highest_filled_level": "Ga with 3 O has 14% (and gains 0.66 e), Ga with 3 O has 12% (and gains 0.61 e)", "closest_of_those_metals": "Ga–Ga at 2.42 Å, against 2.77 in the perfect film"}, "from_the_chosen_site_Å": 0.86, "film's_change": {"furthest_move": "O by 2.05 Å", "move_over_0.5_Å": "1 O", "bonds_broken": "1 Ga–O", "bonds_made": "1 In–O and 1 Zn–O"}, "atoms_within_3.5_Å_xyz": "H 0.00 0.00 0.00; Zn 0.80 1.00 -0.98; Zn -1.21 0.51 1.21; Ga 1.76 -1.74 0.87; O 0.05 1.21 2.46; Ga 1.62 0.15 2.37; O 0.95 -0.15 -2.75; O -2.70 1.09 0.26; O -0.48 2.07 -2.01; Zn 0.93 -2.09 -2.19; O 0.29 -2.81 1.49; O -2.41 -0.98 1.89; O 2.25 2.27 -0.80; O 2.34 -2.21 -0.85; O -2.22 -0.49 -2.44; O -0.59 -2.95 -1.50; Ga -1.15 0.78 -3.14", "H's_wavenumbers_cm⁻¹": [1577, 898, 637], "trapped_electrons'_Kohn–Sham_level_eV": {"r²SCAN": -1.12, "HSE06": -1.94, "DD-PBE0": -2.84, "HISS": -2.66, "HSE06, relaxed": -1.93}, "formation_energy_eV": {"r²SCAN": 5.08, "HSE06": 4.84, "DD-PBE0": 4.48, "HISS": 4.81, "HSE06, relaxed": 4.8}, "of_which_the_images'_correction_in_r²SCAN_eV": 0.08, "to_add_for_a_free_energy_eV": {"note": "Those two gases can't be in equilibrium together. In H₂, water sets a far lower potential for O, which wasn't calculated."}}], "level_(+1/−1)_from_the_conduction_edge_eV": {"r²SCAN": 0.93, "HSE06": 0.8, "DD-PBE0": 0.4, "HISS": 0.5, "HSE06, relaxed": 0.76}, "stable_charge_at_the_conduction_edge,_before_any_hop": {"r²SCAN": "+1", "HSE06": "+1", "DD-PBE0": "+1", "HISS": "+1", "HSE06, relaxed": "+1"}, "those_methods_agree_on_it": true, "formation_energy_of_this_site's_vacancy_with_no_H,_before_any_settling_elsewhere,_by_charge_eV": {"+2": {"r²SCAN": 4.76, "HSE06": 5.0, "DD-PBE0": 5.86, "HISS": 6.12, "HSE06, relaxed": 5.05}, "0": {"r²SCAN": 3.9, "HSE06": 3.77, "DD-PBE0": 3.83, "HISS": 4.21, "HSE06, relaxed": 3.77}}, "energy_of_filling_it_from_H₂,_for_each_H,_with_electrons_at_the_conduction_edge_eV": {"from charge 0 to +1": {"r²SCAN": -0.68, "HSE06": -0.52, "DD-PBE0": -0.16, "HISS": -0.41, "HSE06, relaxed": -0.49}, "from charge +2 to +1": {"r²SCAN": -1.54, "HSE06": -1.75, "DD-PBE0": -2.19, "HISS": -2.31, "HSE06, relaxed": -1.77}}, "notes": ["At charge 0, in r²SCAN, the highest filled level lies over the conduction edge or within 0.6 eV of it, so in a larger cell the band may take its electrons.", "At charge −1, a start in which the vacancy or its H went to another place or bonding lay 0.5 eV lower in the search."], "note_on_the_runs": "A run of rough relaxations has up to four, with the time of all and the steps of the longest.", "run_times": ["rough r²SCAN relaxations of a search, in our DFT code, 62 runs (168 atoms): 55 to 1,911 s each on 4 vCPUs (AMD EPYC, AMD EPYC 9755, Intel Xeon).", "relaxations with a learned potential, and not DFT, 2 runs (168 atoms): 8 to 9 s each on one shared H100.", "rough r²SCAN relaxations of a search, in our DFT code, 15 runs (168 atoms): 57 to 527 s each on 8 vCPUs (AMD EPYC).", "r²SCAN relaxation and single point, in our DFT code, 4 runs (168 atoms): 220 to 1,005 s each on 8 vCPUs (AMD EPYC, AMD EPYC 9755, Intel Xeon).", "single points in HSE06, DD-PBE0, HISS, with the search for lower states, in our DFT code, 3 runs (168 atoms): 39 to 173 s each on one H100.", "HSE06 relaxation and single point, in our DFT code, 3 runs (168 atoms): 23 to 61 s each on one H100.", "single points in HSE06, DD-PBE0, HISS, with the search for lower states, in our DFT code, 2 runs (168 atoms): 51 to 74 s each on one H200.", "HSE06 relaxation and single point, in our DFT code, 2 runs (168 atoms): 25 to 35 s each on one H200.", "r²SCAN force constants by finite differences, in our DFT code, 3 runs (168 atoms): 235 to 345 s each on 8 vCPUs (AMD EPYC, AMD EPYC 9755).", "the molecule O₂ in each method, in our DFT code (2 atoms): 231 s on 8 vCPUs (AMD EPYC).", "the molecule H₂ in each method, in our DFT code (2 atoms): 114 s on 8 vCPUs (AMD EPYC).", "r²SCAN relaxation and single point, in our DFT code (168 atoms): 13 s on one H200.", "single points in r²SCAN, HSE06, DD-PBE0, HISS, with the search for lower states, in our DFT code (168 atoms): 118 s on one H200.", "single points in HSE06, with the search for lower states, in our DFT code (168 atoms): 38 s on one H200."]}